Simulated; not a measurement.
{"guest": "I", "face": "Cu(100)", "about": "I in place of Cu, from the face inwards. That bears on whether it gathers at the face of a growing film of Cu, or is buried in it.", "method": "Plane-wave PAW DFT in VASP 6.6.1, with its usual datasets at 450 eV. rev-vdW-DF2 made the structures, from the proposals of the learned potential PET-MAD. RPBE, BEEF-vdW and r²SCAN+rVV10 are single points on those, with all lengths scaled to each one's own lattice. The face is an ideal one, in a small cell with no other defect, and energies are electronic unless they say otherwise. The slab is Cu63, 10.8 Å thick with its lowest 18 atoms held, in a cell of 0.59 nm² by 24.3 Å. Its k-mesh is 3×3 for structures and 7×7 for energies, which are extrapolated from a Gaussian smearing of 0.2 eV, and have a dipole correction. The slab's runs have no spin, and each state was tested for a magnet from one start in rev-vdW-DF2. Against rev-vdW-DF2's, lengths are +2.0% in RPBE, +1.6% in BEEF-vdW, -1.0% in r²SCAN+rVV10. The guest is counted from HI less ½ H2, in the gas, and the atom that it replaces from solid Cu.", "search": "One Cu atom was replaced in each of 4 of its planes. At each site, PET-MAD relaxed 32 starts up to 1.5 Å off the site, and DFT the lowest one or two that stayed within 2.4 Å of it and left the other atoms on theirs. Any structure in which whole planes of the film had slid was set aside, even if lower, since these values are for the unfaulted film. The guest may be lower between the atoms, on top of the face, or where a neighbour has filled the site, none of which is sought here, and nor is any barrier.", "known_errors": ["Our check against measurements, mostly quoted ones, had only lone atoms in pure metals, with no halogen and only two on a lattice site. It added the interstitials' zero-point energies. For the deepest H's energy against the enthalpy of solution in the bulk, in 14 cases (H), rev-vdW-DF2 was off by a mean 0.11 eV (24% of their mean size), and by 21% in the changes between them, which met our mark. The first figure is 42% in RPBE, 52% in BEEF-vdW and 23% in r²SCAN+rVV10. For the face's state against the deepest, beside the enthalpy of segregation, in 15 cases (C, S, Si and H), rev-vdW-DF2 was off by a mean 0.29 eV (23% of their mean size), and by 56% in the changes between them, which missed our mark. The first figure is 25% in RPBE, 25% in BEEF-vdW and 30% in r²SCAN+rVV10. Those on a lattice site were off by 0.70 eV (50%) and 0.75 eV (79%), against measurements that we had marked beforehand as weak.", "In random samples, the differences between a case's states and tops moved by a mean 0.01 eV (1% of their mean size) and at most 0.10 eV, in 174 cases, with two more k-points each way in rev-vdW-DF2. Lone atoms' formation energies then moved by a mean 0.01 eV (1% of their mean size) and at most 0.14 eV, in 171 cases. The Bader charges' grid wasn't tested.", "Our DFT code, a second code with its own datasets, differed on the energies between states and tops by a mean 0.02 eV (1% of their mean size) and at most 0.14 eV, in 122 cases, and in r²SCAN+rVV10 by a mean 0.02 eV (1% of their mean size) and at most 0.15 eV, in 122 cases. It didn't repeat the formation energies.", "On lattice sites, a larger slab moved those differences in rev-vdW-DF2 by a mean 0.11 eV (13% of their mean size) and at most 0.53 eV, in 18 cases, and the formation energies by a mean 0.09 eV (5% of their mean size) and at most 0.59 eV, in 20 cases.", "Between the atoms, a larger slab moved those differences in rev-vdW-DF2 by a mean 0.08 eV (4% of their mean size) and at most 0.37 eV, in 9 cases, and the formation energies by a mean 0.05 eV (4% of their mean size) and at most 0.20 eV, in 9 cases.", "With three times the starts, on the same potential, 1 of 119 states and 1 of 15 tops were new or over 0.05 eV lower."], "sites": [{"site_under_the_outermost_atoms_Å": 0.0, "the_guest_lies": "beside or over the vacancy, rather than in it", "formation_energy_eV": {"rev-vdW-DF2": -1.43, "RPBE": -0.81, "BEEF-vdW": -1.2, "r²SCAN+rVV10": -1.53, "range": "0.72 eV, 58% of their mean size", "signs": "agree"}, "energy_over_that_at_5.4_Å_eV": {"rev-vdW-DF2": -3.65, "RPBE": -3.49, "BEEF-vdW": -3.48, "r²SCAN+rVV10": -4.2, "range": "0.72 eV, 19% of their mean size", "signs": "agree"}, "in_rev-vdW-DF2": {"move_off_the_site_Å": 1.45, "height_over_the_clean_face's_outermost_atoms_Å": 1.45, "nearest_neighbours_Å": {"Cu": [2.87, 2.87, 2.88, 2.88]}, "bader_charge_e": -0.29, "largest_move_of_a_film_atom_Å": 0.07, "it_and_its_neighbours_Å": "I 0.00 0.00 1.45; Cu 2.50 0.01 0.05; Cu -0.01 -2.50 0.05; Cu -0.01 2.51 0.05; Cu -2.52 0.01 0.05"}}, {"site_under_the_outermost_atoms_Å": 1.8, "the_guest_lies": "in the site", "formation_energy_eV": {"rev-vdW-DF2": 2.34, "RPBE": 2.83, "BEEF-vdW": 2.43, "r²SCAN+rVV10": 2.82, "range": "0.49 eV, 19% of their mean size", "signs": "agree"}, "energy_over_that_at_5.4_Å_eV": {"rev-vdW-DF2": 0.13, "RPBE": 0.15, "BEEF-vdW": 0.15, "r²SCAN+rVV10": 0.15, "range": "0.02 eV, 14% of their mean size", "signs": "agree"}, "in_rev-vdW-DF2": {"move_off_the_site_Å": 0.24, "height_over_the_clean_face's_outermost_atoms_Å": -1.51, "nearest_neighbours_Å": {"Cu": [2.63, 2.63, 2.63, 2.63, 2.69, 2.69, 2.69, 2.69, 2.77, 2.77, 2.77, 2.77]}, "bader_charge_e": -0.1, "largest_move_of_a_film_atom_Å": 0.35, "it_and_its_neighbours_Å": "I 0.00 0.00 -1.51; Cu 0.00 2.63 -1.66; Cu -2.63 0.00 -1.66; Cu 2.63 0.00 -1.66; Cu 0.00 -2.63 -1.66; Cu -1.40 -1.40 0.30; Cu 1.40 -1.40 0.30; Cu -1.40 1.40 0.30; Cu 1.40 1.40 0.30; Cu -1.32 -1.32 -3.56; Cu 1.32 -1.32 -3.56; Cu -1.32 1.32 -3.56; Cu 1.32 1.32 -3.56"}}, {"site_under_the_outermost_atoms_Å": 3.6, "the_guest_lies": "in the site", "formation_energy_eV": {"rev-vdW-DF2": 2.31, "RPBE": 2.78, "BEEF-vdW": 2.36, "r²SCAN+rVV10": 2.83, "range": "0.52 eV, 20% of their mean size", "signs": "agree"}, "energy_over_that_at_5.4_Å_eV": {"rev-vdW-DF2": 0.09, "RPBE": 0.1, "BEEF-vdW": 0.08, "r²SCAN+rVV10": 0.16, "range": "0.08 eV, 74% of their mean size", "signs": "agree"}, "in_rev-vdW-DF2": {"move_off_the_site_Å": 0.08, "height_over_the_clean_face's_outermost_atoms_Å": -3.48, "nearest_neighbours_Å": {"Cu": [2.64, 2.64, 2.64, 2.64, 2.7, 2.7, 2.7, 2.7, 2.74, 2.74, 2.74, 2.74]}, "bader_charge_e": -0.09, "largest_move_of_a_film_atom_Å": 0.28, "it_and_its_neighbours_Å": "I 0.00 0.00 -3.48; Cu 2.64 0.00 -3.43; Cu 0.00 2.64 -3.43; Cu 0.00 -2.64 -3.43; Cu -2.64 0.00 -3.43; Cu -1.34 -1.34 -5.40; Cu 1.34 -1.34 -5.40; Cu -1.34 1.34 -5.40; Cu 1.34 1.34 -5.39; Cu -1.33 -1.33 -1.49; Cu 1.33 -1.33 -1.49; Cu -1.33 1.34 -1.49; Cu 1.33 1.34 -1.49"}}, {"site_under_the_outermost_atoms_Å": 5.4, "the_guest_lies": "in the site", "formation_energy_eV": {"rev-vdW-DF2": 2.22, "RPBE": 2.68, "BEEF-vdW": 2.28, "r²SCAN+rVV10": 2.67, "range": "0.46 eV, 19% of their mean size", "signs": "agree"}, "in_rev-vdW-DF2": {"move_off_the_site_Å": 0.11, "height_over_the_clean_face's_outermost_atoms_Å": -5.24, "nearest_neighbours_Å": {"Cu": [2.64, 2.64, 2.64, 2.64, 2.71, 2.71, 2.71, 2.71, 2.71, 2.71, 2.71, 2.71]}, "bader_charge_e": -0.1, "largest_move_of_a_film_atom_Å": 0.26, "it_and_its_neighbours_Å": "I 0.00 0.00 -5.24; Cu 0.00 -2.64 -5.25; Cu 2.64 0.00 -5.25; Cu -2.64 0.00 -5.25; Cu 0.00 2.64 -5.25; Cu 1.34 -1.34 -3.31; Cu 1.34 1.34 -3.31; Cu -1.34 -1.34 -3.31; Cu -1.34 1.34 -3.31; Cu -1.33 1.33 -7.19; Cu -1.33 -1.33 -7.19; Cu 1.33 -1.33 -7.19; Cu 1.33 1.33 -7.19"}}], "doubts": ["Some of these results are doubtful; see the notes after them."], "notes_on_the_results": {"doubts": ["The state at 0.0 Å isn't the lowest that was found. A structure with the guest over 2.4 Å from the site lies 0.15 eV lower, in rev-vdW-DF2 on the structures' mesh, and such structures weren't sought for themselves.", "The state at 1.8 Å isn't the lowest that was found. A structure with the guest over 2.4 Å from the site lies 3.34 eV lower, in rev-vdW-DF2 on the structures' mesh, and such structures weren't sought for themselves."]}, "run_times": ["rev-vdW-DF2 single points on a crystal at several volumes in VASP (1 atoms): 406 s on 16 vCPUs (AMD EPYC).", "RPBE single points on a crystal at several volumes in VASP (1 atoms): 24 s on 16 vCPUs (AMD EPYC).", "BEEF-vdW single points on a crystal at several volumes in VASP (1 atoms): 333 s on 16 vCPUs (AMD EPYC).", "r²SCAN+rVV10 single points on a crystal at several volumes in VASP (1 atoms): 81 s on 16 vCPUs (AMD EPYC).", "a search with the learned potential PET-MAD, 5 runs (63 atoms): 60 to 158 s each on 16 vCPUs (AMD EPYC, Intel Xeon).", "rev-vdW-DF2 relaxation of a slab in VASP, with the learned potential PET-MAD choosing the steps, 10 runs (63 atoms): 402 to 1,264 s each on 16 vCPUs (AMD EPYC, Intel Xeon).", "rev-vdW-DF2 single point on a slab in VASP, with Bader's charges by critic2, 5 runs (63 atoms): 1,360 to 2,182 s each on 16 vCPUs (AMD EPYC, Intel Xeon).", "RPBE, BEEF-vdW and r²SCAN+rVV10 single points on a slab in VASP, 5 runs (63 atoms): 5,183 to 10,939 s each on 16 vCPUs (AMD EPYC).", "rev-vdW-DF2 test for spin in VASP, 5 runs (63 atoms): 1,326 to 2,410 s each on 16 vCPUs (AMD EPYC, Intel Xeon).", "rev-vdW-DF2 relaxation of a molecule, and its single points in four functionals, in VASP, 2 runs (2 atoms): 132 to 291 s each on 16 vCPUs (AMD EPYC, Intel Xeon)."]}